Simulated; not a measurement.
{"formula": "CeHf3O8", "space_group": "P-1", "property": "a calculation that gave no result", "of": {"calculation": "a vacancy", "settings": {"element": "O"}}, "method": {"name": "a vacancy, for the crystal as relaxed in r²SCAN", "program": "dft"}, "notes": ["The remaining notes are on the crystal's structure and ground state.", "The gap in r²SCAN is typically 20 to 30% too narrow, by our tests."], "structure": {"cell": {"a": 5.239, "b": 5.429, "c": 10.404, "alpha": 89.47, "beta": 88.98, "gamma": 82.34}, "sites": [["Ce", "2i", 0.2369, 0.2131, 0.2633], ["Hf", "2i", 0.2225, 0.7101, 0.4822], ["Hf", "2i", 0.2289, 0.2222, 0.7698], ["Hf", "2i", 0.2333, 0.7095, 0.9865], ["O", "2i", 0.0119, 0.4838, 0.1216], ["O", "2i", 0.0455, 0.9601, 0.1212], ["O", "2i", 0.0505, 0.465, 0.6238], ["O", "2i", 0.065, 0.9808, 0.6203], ["O", "2i", 0.4281, 0.9067, 0.8629], ["O", "2i", 0.4434, 0.8539, 0.3464], ["O", "2i", 0.4483, 0.3687, 0.4094], ["O", "2i", 0.4683, 0.3985, 0.8906]], "relaxed_in": "r²SCAN", "starting_structure": "an ordered model of a disordered alloy, made by putting other elements into a structure from the Materials Project or the Crystallography Open Database and relaxing it with the learned potential PET-OMat"}, "ground_state": {"method": "r²SCAN", "program": "dft", "energy_above_hull_meV_per_atom": 62, "magnetic_order": "none"}, "notes_on_the_results": {"notes": ["It was stopped before it finished."]}, "run_times": {"this_calculation": ["The learned potential PET-OMat, relaxations of a supercell with a vacancy (95 atoms, 8 defect positions): 3.0 min on 16 vCPUs (AMD EPYC).", "r²SCAN relaxation in a fixed cell, 6 runs (95 atoms, 8 k-points): from 13 min (6 steps) to 2.2 h (spin-polarised, 4 steps) on 32 vCPUs, summing to 5.8 h.", "r²SCAN relaxation in a fixed cell, 4 runs (95 atoms, 8 k-points): from 16 min (7 steps) to 70 min (spin-polarised, 5 steps) on 16 vCPUs (AMD EPYC), summing to 2.8 h.", "r²SCAN single point (24 atoms, 108 k-points): 23 s on 16 vCPUs (AMD EPYC).", "r²SCAN single point (24 atoms, 32 k-points): 32 s on 4 vCPUs (AMD EPYC).", "r²SCAN single point, 14 runs (95 atoms, 8 k-points, spin-polarised): 72 min to 3.5 h each on 32 vCPUs (Intel Xeon), summing to 29 h.", "r²SCAN single point, with its SCF unconverged, 14 runs (95 atoms, 8 k-points, spin-polarised): 27 to 34 min each on 16 vCPUs (AMD EPYC), summing to 6.9 h.", "r²SCAN relaxation in a fixed cell, with its SCF unconverged, 3 runs (95 atoms, 8 k-points, spin-polarised): 26 to 39 min each on 16 vCPUs (AMD EPYC), summing to 1.7 h.", "Together these used 1296 vCPU-hours."]}}